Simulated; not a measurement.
{"material": "ZrSeS on WSSe", "family": "stacked monolayers of transition-metal dichalcogenides", "design": {"first": "WSSe", "second": "ZrSeS"}, "what": "The band offsets of one monolayer on another. The barrier for an electron is the second sheet's conduction edge less the first's, and for a hole the first's valence edge less the second's. Where a sheet's two faces are of different elements, the one named last faces the other sheet. A polar sheet's free structure may be given either way up. No sheet's stability was tested. Structures are Cartesian, in Å.", "method": "Each free sheet is relaxed in r²SCAN+rVV10 within its structure type, after a rough relaxation in PBEsol. Its band edges against the vacuum are HSE06's, with r²SCAN's shift by spin–orbit coupling. A slightly strained common cell, relaxed in r²SCAN+rVV10, adds the dipole that joining makes. It stands for a twisted or incommensurate stack, on which the spacing and binding depend. The sheets' mixing of states and screening of each other are left out, as are excitons, and an alloy is one ordered cell. All is in VASP, without spin polarisation.", "check_against_measurements": {"summary": "Five measured barriers for electrons, all between dichalcogenides of Mo, W or Pt, were missed by 0.07 eV on average, and the difference between two that share a sheet by 0.13 eV, against 0.29 for predicting no change. Three are differences of excitons' energies that neglect their binding, so are probably too small (Baranowski 2017, Catanzaro 2023, Zhao 2024), one is converted from a valence offset (Li 2021, with Goryca 2019's gaps), and the only one from tunnelling spectra was missed by 0.26 eV (Zhang 2025). No polar sheet, no sheet of Zr, Hf or Pd, and no gap or binding energy was checked.", "properties": {"barrier for electrons": {"bar": "missed, with only five measured junctions and four independent changes, where it asks for six of each (their error in a change was 0.13 eV, against 0.29 for predicting none)", "least_change_taken_as_resolved": "0.3 eV"}}, "failed": {"barrier for holes": "an error in a change of 1.12 eV, against a bar of 0.35 and 1.07 for predicting no change, mostly through three doubtful measurements among nine"}}, "first": {"name": "WSSe", "formula": "WSeS", "structure_type": "trigonal prisms, like MoS₂", "edges_against_the_facing_vacuum_eV": {"r2SCAN": {"valence": -5.272, "conduction": -3.432}, "HSE06": {"valence": -5.459, "conduction": -3.272}, "HSE06_with_spin_orbit_shift": {"valence": -5.229, "conduction": -3.325}}, "edges_in_this_cell's_zone": ["K", "K"], "gap_eV": 1.904, "least_direct_gap_eV": 1.904, "vacuum_rise_from_far_to_facing_side_eV": -0.709, "before_relaxing": {"symbols": ["S", "W", "Se"], "cell": [[3.1702, 0.0, 0.0], [-1.5851, 2.745474, 0.0], [0.0, 0.0, 17.387262]], "positions": [[0.0, 1.830316, 7.0], [0.0, 0.0, 8.583144], [0.0, 1.830316, 10.387262]]}, "relaxed": {"symbols": ["S", "W", "Se"], "cell": [[3.237731, 0.0, 0.0], [-1.618866, 2.803957, 0.0], [0.0, 0.0, 17.230382]], "positions": [[-0.0, 1.869305, 7.0], [-0.0, 0.0, 8.529773], [-0.0, 1.869305, 10.230382]]}}, "second": {"name": "ZrSeS", "formula": "ZrSeS", "structure_type": "octahedra, like CdI₂", "edges_against_the_facing_vacuum_eV": {"r2SCAN": {"valence": -6.17, "conduction": -5.092}, "HSE06": {"valence": -6.421, "conduction": -4.932}, "HSE06_with_spin_orbit_shift": {"valence": -6.305, "conduction": -4.929}}, "edges_in_this_cell's_zone": ["Γ", "M"], "gap_eV": 1.376, "least_direct_gap_eV": 1.981, "vacuum_rise_from_far_to_facing_side_eV": -0.084, "before_relaxing": {"symbols": ["S", "Zr", "Se"], "cell": [[3.6751, 0.0, 0.0], [-1.83755, 3.18273, 0.0], [0.0, 0.0, 17.151943]], "positions": [[-0.0, 2.12182, 7.0], [0.0, 0.0, 8.450097], [1.83755, 1.06091, 10.151943]]}, "relaxed": {"symbols": ["S", "Zr", "Se"], "cell": [[3.73564, 0.0, 0.0], [-1.86782, 3.235159, 0.0], [0.0, 0.0, 17.006284]], "positions": [[-0.0, 2.156773, 7.0], [-0.0, 0.0, 8.38677], [1.86782, 1.078386, 10.006284]]}}, "alignment": "type II, with electrons in ZrSeS and holes in WSSe, 0.39 eV apart", "barriers_from_first_into_second_eV": {"electron": -1.515, "hole": 0.988}, "stack": {"principal_strains": [[-0.0004, -0.0004], [0.0004, 0.0004]], "spacing_A": 3.481, "rigid_binding_meV_per_A2": 15.64, "rise_of_second_sheet_by_the_dipole_eV": 0.089, "before_relaxing": {"symbols": ["S", "W", "Se", "S", "W", "Se", "S", "W", "Se", "S", "W", "Se", "S", "Zr", "Se", "S", "Zr", "Se", "S", "Zr", "Se"], "cell": [[6.472891, 0.0, 0.0], [-3.236446, 5.605687, 0.0], [0.0, 0.0, 23.575666]], "positions": [[0.0, 1.868563, 7.0], [0.0, 0.0, 8.529773], [0.0, 1.868563, 10.230382], [-1.618223, 4.671406, 7.0], [-1.618223, 2.802844, 8.529773], [-1.618223, 4.671406, 10.230382], [3.236445, 1.868563, 7.0], [3.236445, 0.0, 8.529773], [3.236445, 1.868563, 10.230382], [1.618222, 4.671406, 7.0], [1.618222, 2.802844, 8.529773], [1.618222, 4.671406, 10.230382], [2.46763, 0.17, 13.569382], [3.546445, 2.038562, 14.956152], [1.388815, 2.038563, 16.575666], [-0.768815, 2.038562, 13.569382], [0.31, 3.907125, 14.956152], [-1.84763, 3.907125, 16.575666], [2.46763, 3.907125, 13.569382], [0.31, 0.17, 14.956152], [4.625261, 0.17, 16.575666]]}, "relaxed": {"symbols": ["S", "W", "Se", "S", "W", "Se", "S", "W", "Se", "S", "W", "Se", "S", "Zr", "Se", "S", "Zr", "Se", "S", "Zr", "Se"], "cell": [[6.472891, 0.0, 0.0], [-3.236446, 5.605687, 0.0], [0.0, 0.0, 23.720103]], "positions": [[0.000124, 1.868555, 7.0], [-1.7e-05, 5.7e-05, 8.531177], [0.001179, 1.868461, 10.230702], [-1.618231, 4.671358, 7.000072], [-1.618006, 2.802614, 8.531151], [-1.618487, 4.670577, 10.232914], [3.236489, 1.868609, 7.000082], [3.236353, 6.9e-05, 8.531241], [3.236738, 1.868674, 10.233417], [1.618254, 4.671438, 7.000036], [1.618317, 2.802975, 8.53105], [1.617259, 4.672243, 10.232048], [2.467622, 0.170104, 13.712884], [3.54661, 2.038608, 15.100654], [1.389015, 2.038507, 16.719996], [-0.769922, 2.038898, 13.714479], [0.309677, 3.907028, 15.100803], [-1.847434, 3.907196, 16.720103], [2.46798, 3.906915, 13.713433], [0.30979, 0.169849, 15.100705], [4.625357, 0.169891, 16.720038]]}}, "run_times": ["r²SCAN+rVV10 relaxation of a free sheet in VASP, on 10×10 k-points (3 atoms): 328 s on 16 vCPUs (Intel Xeon).", "r²SCAN and HSE06 bands of a free sheet in VASP, on 18×18 k-points (3 atoms): 591 s on 16 vCPUs (AMD EPYC).", "r²SCAN bands of a free sheet with spin–orbit coupling in VASP, on 36×36 k-points (3 atoms): 524 s on 16 vCPUs (AMD EPYC).", "r²SCAN+rVV10 relaxation of a free sheet in VASP, on 9×9 k-points (3 atoms): 398 s on 16 vCPUs (AMD EPYC).", "r²SCAN and HSE06 bands of a free sheet in VASP, on 12×12 k-points (3 atoms): 125 s on 16 vCPUs (Intel Xeon).", "r²SCAN bands of a free sheet with spin–orbit coupling in VASP, on 24×24 k-points (3 atoms): 272 s on 16 vCPUs (AMD EPYC).", "r²SCAN+rVV10 search for the stack's spacing in VASP, on 4×4 k-points (21 atoms): 2,059 s on 16 vCPUs (AMD EPYC).", "r²SCAN+rVV10 relaxation of the stack in VASP, on 4×4 k-points (21 atoms): 510 s on 16 vCPUs (AMD EPYC).", "r²SCAN+rVV10 energy and dipole of the stack in VASP, on 4×4 k-points (21 atoms): 215 s on 16 vCPUs (AMD EPYC).", "r²SCAN+rVV10 energy and dipole of the stack's lower sheet in VASP, on 4×4 k-points (12 atoms): 242 s on 16 vCPUs (AMD EPYC).", "r²SCAN+rVV10 energy and dipole of the stack's upper sheet in VASP, on 4×4 k-points (9 atoms): 166 s on 16 vCPUs (Intel Xeon)."]}